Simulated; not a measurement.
{"formula": "Sr5Ir2Ga5", "space_group": "C2/m", "property": "relaxed structure and formation energy", "method": {"name": "r²SCAN", "program": "dft", "known_error": "On alloys and other crystals with few anions or none in our tests, it missed measured formation enthalpies by 0.05 eV per atom and volumes by 1.5% on average. Its competing phases and elements may have used any of our builds. Put on one zero, their energies agreed within 0.13 meV per atom in nine of ten, but about one magnetic run in fifty ended in another state."}, "notes": ["A learned potential took the relaxation's first steps, and DFT finished it. No distortion of lower symmetry was looked for, except any that an order of spins or orbitals brings, so the crystal may be unstable against one.", "The values with spin–orbit coupling rest on a further run, with no atom moved. All the others leave it out.", "The hull is built from a list of measured and predicted phases of these elements, in the same method. Most of those were relaxed by a learned potential and then loosely by DFT, which in a few left the potential's cell as it was.", "In our tests the cohesive energies of 22 transition metals missed by 0.4 eV per atom on average, and a compound carries its elements' errors in proportion.", "The states at the Fermi level are averaged over about 0.1 eV.", "A label such as Sr1 counts that element's sites, in the structure's order.", "The formation energy is relative to fcc Sr (ferromagnetic in r²SCAN, unlike the real metal; the moments lower that metal by about 8 meV per Sr atom), fcc Ir and α-Ga.", "Our list of phases has no other structure of this formula, so none was compared."], "values": {"formation_energy_eV_per_atom": -0.449, "energy_above_hull_meV_per_atom": 109, "cohesive_energy_eV_per_atom": 3.57, "band_gap_eV": 0.0, "states_at_fermi_level_per_eV_per_atom": 0.7, "unenhanced_sommerfeld_coefficient_mJ_per_K2_per_mol_of_atoms": 1.66, "density_g_per_cm3": 5.86, "volume_Å3_per_atom": 27.64, "magnetic_order": "none", "formation_energy_with_spin_orbit_eV_per_atom": -0.443, "band_gap_with_spin_orbit_eV": 0.0, "states_at_fermi_level_with_spin_orbit_per_eV_per_atom": 0.69, "dimensions_of_bonding": 3, "is_polar": false, "nearest_neighbours_Å": {"Ir–Ga": 2.44, "Ga–Ga": 2.99, "Sr–Ir": 3.17, "Sr–Ga": 3.25}, "neighbours": {"Sr1": "6 Ga (2 at 3.25 and 4 at 3.41 Å) and 4 Ir at 3.27 Å", "Sr2": "3 Ir (1 at 3.17 and 2 at 3.35 Å), 7 Ga (3 at 3.28, 2 at 3.30 and 2 at 3.44 Å) and 3 Sr (1 at 3.72 and 2 at 3.90 Å)", "Sr3": "1 Ir at 3.27 Å, 7 Ga at 3.27 to 3.74 Å and 1 Sr at 3.72 Å", "Ir": "3 Ga (2 at 2.44 and 1 at 2.45 Å) and 6 Sr (1 at 3.17, 3 at 3.27 and 2 at 3.35 Å)", "Ga1": "2 Ga at 2.99 Å (180° apart) and 8 Sr (4 at 3.44 and 4 at 3.74 Å)", "Ga2": "2 Ir at 2.44 Å (121° apart), 1 Ga at 2.99 Å and 6 Sr (1 at 3.25, 2 at 3.27 and 3 at 3.28 Å)", "Ga3": "1 Ir at 2.45 Å and 7 Sr at 3.30 to 3.47 Å"}, "lowest_mixture_of_other_formulas": [{"formula": "Sr3Ir2Ga3", "space_group": "Pnma", "share_of_atoms": 0.667, "formation_energy_eV_per_atom": -0.586, "structure_is_from": "Alexandria"}, {"formula": "Sr8Ga7", "space_group": "P2_13", "share_of_atoms": 0.278, "formation_energy_eV_per_atom": -0.481, "structure_is_from": "the Materials Project"}, {"formula": "SrGa2", "space_group": "P6/mmm", "share_of_atoms": 0.056, "formation_energy_eV_per_atom": -0.602, "structure_is_from": "the Materials Project"}], "energy_above_that_mixture_meV_per_atom": 109}, "structure": {"cell": {"a": 16.265, "b": 4.254, "c": 11.965, "beta": 126.73}, "sites": [["Sr", "2a", 0, 0, 0], ["Sr", "4i", 0.3067, 0, 0.4242], ["Sr", "4i", 0.3778, 0, 0.1805], ["Ir", "4i", 0.3923, 0, 0.7414], ["Ga", "2c", 0, 0, 0.5], ["Ga", "4i", 0.0675, 0, 0.316], ["Ga", "4i", 0.2956, 0, 0.838]], "relaxed_in": "r²SCAN", "before_relaxation": {"source": "a calculated one from the Alexandria database", "space_group": "C2/m", "cell": {"a": 16.133, "b": 4.384, "c": 11.998, "beta": 127.54}, "sites": [["Sr", "2a", 0, 0, 0], ["Sr", "4i", 0.3071, 0, 0.4256], ["Sr", "4i", 0.3755, 0, 0.1768], ["Ir", "4i", 0.3954, 0, 0.7417], ["Ga", "2c", 0, 0, 0.5], ["Ga", "4i", 0.0657, 0, 0.3166], ["Ga", "4i", 0.294, 0, 0.8343]]}}, "notes_on_the_results": {"notes": ["No moments survive from a start with parallel spins."]}, "run_times": {"relaxation_and_ground_state": ["The learned potential PET-MAD, first guess at the structure, which DFT may not use (12 atoms): 16 s on 4 vCPUs (AMD EPYC).", "r²SCAN single point, 2 runs (12 atoms): 41 s (108 k-points, light settings) and 62 s (36 k-points, spin-polarised) on 4 vCPUs (Intel Xeon).", "r²SCAN single point, 2 runs (12 atoms): 17 s (108 k-points, spin-polarised, light settings) and 27 s (300 k-points) on 16 vCPUs (Intel Xeon).", "r²SCAN relaxation (12 atoms, 120 k-points, 4 steps): 19 s on 16 vCPUs (Intel Xeon).", "r²SCAN single point with band energies (12 atoms, 135 k-points, bands at 180 k-points): 36 s on 16 vCPUs (Intel Xeon).", "r²SCAN single point with density of states (12 atoms, 81 k-points, 648-point k-mesh for the density of states): 17 s on 16 vCPUs (Intel Xeon).", "r²SCAN+SOC single point with density of states (12 atoms, 81 k-points, 648-point k-mesh for the density of states): 99 s on 16 vCPUs (Intel Xeon).", "Together these used 65 vCPU-minutes."]}}